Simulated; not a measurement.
{"formula": "Bi2In4S9", "space_group": "P-3c1", "property": "point defect", "of": {"defect": "In on Bi's site"}, "method": {"name": "DD-RSH-CAM supercell at one k-point, with the atoms held where r²SCAN left them after a search in PBEsol, and corrected for its size", "program": "VASP 6.6.1, with our DFT code for the band gap and the permittivities, and pydefect 0.10.1 for the correction"}, "notes": ["Charges from 0 to −2 were calculated, in a supercell of 90 atoms whose images lie 11.7 Å apart. There, at one mean-value k-point, away from Γ, VASP relaxed eight defect structures with PBEsol, and then, with r²SCAN, the best at each charge that the defect held. A relaxation stops, often at its first step in the second functional, once it is predicted to gain under 4 meV more in the first or 8 meV in the second, and that gain is counted. One that runs out of steps may have up to 50 meV left. The size correction (after Kumagai and Oba) uses a static permittivity of 25 to 29 by axis.", "Only the nearest neighbours are listed, so longer bonds may be left out.", "The remaining notes are on the crystal's structure and ground state.", "Without spin–orbit coupling, the gap in r²SCAN of a compound of Pb, Bi or Po can be far wider than the real one, as it is in PbTe and Bi₂Te₃.", "With spin–orbit coupling a gap in r²SCAN is usually too narrow, so it needn't be nearer the real one than the gap without."], "caution": "The crystal's structure or ground state is in some doubt; see the notes after the results.", "values": {"host_band_gap_eV": 2.04, "stable_charges": [0], "further_charges_may_be_stable": true, "transition_levels": []}, "structure": {"cell": {"a": 6.765, "c": 18.208}, "sites": [["Bi", "4c", 0, 0, 0.146], ["In", "4d", "1/3", "2/3", 0.0199], ["In", "4d", "1/3", "2/3", 0.3154], ["S", "6f", 0.32, 0, 0.25], ["S", "12g", 0.0343, 0.3829, 0.919]], "relaxed_in": "r²SCAN", "starting_structure": "a calculated one from the Alexandria database"}, "ground_state": {"method": "r²SCAN", "program": "our DFT code", "energy_above_hull_meV_per_atom": 54, "magnetic_order": "none"}, "notes_on_the_results": {"notes": ["VASP then ran DD-RSH-CAM on three of the defect's structures and on the perfect cell, with the atoms held. Those are the states that were stable in r²SCAN or might become so, and the hybrid hasn't tested any other charge. The valence-band top is the perfect cell's highest level, moved by r²SCAN's step from its k-point to the true top, and the gap of 2.0 eV is DD-RSH-CAM's by our DFT code. These values leave out spin–orbit coupling, which narrows the ground state's gap by 0.22 eV. DD-RSH-CAM's share of exact exchange falls from 100% at short range to 11% at long range, which is the inverse of the crystal's electronic permittivity, and is half way between at 0.4 Å.", "The defect is neutral at every Fermi level, with no level found in the gap. No positive state was found to be stable in the gap. No negative state was found to be stable in the gap (though the crossing (0/−1) lies only 0.11 eV inside the conduction band).", "Counting from the valence-band top, the study from r²SCAN's energies, in HSE06's gap of 2.0 eV, has no level in the gap.", "At a charge of 0, it has 6 S at 2.61 to 2.78 Å, where Bi had 6 S at 2.75 to 2.88 Å.", "No run was made at a positive charge, since the search stops where PBEsol shows no level of the defect's own for more holes, so such a state isn't ruled out.", "The remaining notes are on the crystal's structure and ground state.", "Another structure of this formula, a measured one (COD 2107395) in space group P2_1/m, lies 48 meV per atom below the crystal.", "The ground state's band edges weren't searched for again with spin–orbit coupling, so its gap with that may be too wide."], "on_the_method": {"known_error": "This sort of defect wasn't checked systematically, but donors' levels deeper than 0.1 eV were 0.4 eV from measured ones on average, and anion vacancies' 0.2 eV."}}, "run_times": {"this_property": ["Our DFT code, r²SCAN DFPT permittivity and Born charges with their ground state (30 atoms, 36 k-points, further k-points of its own for the field's response): 38 s on 16 vCPUs (AMD EPYC).", "Our DFT code, RPA@r²SCAN dielectric matrix at one q-point with its ground state (30 atoms, 4 k-points, 3,010 empty bands, 100 eV screening cutoff): 6.1 min on 16 vCPUs (Intel Xeon).", "Our DFT code, DD-RSH-CAM single point (30 atoms, 36 k-points): 5.9 min on 32 vCPUs (Intel Xeon).", "Our DFT code, DD-RSH-CAM's screened stand-in single point with band energies (30 atoms, 36 k-points, bands at 2 k-points): 7.2 min on 32 vCPUs (Intel Xeon).", "Our DFT code, r²SCAN single point (30 atoms, 36 k-points): 20 s on 4 vCPUs (AMD EPYC).", "Our DFT code, HSE06 single point with band energies (30 atoms, 36 k-points, bands at 2 k-points): 3.6 min on 32 vCPUs (AMD EPYC).", "Our DFT code, r²SCAN single point with band energies (30 atoms, 36 k-points, bands at 4 k-points): 18 s on 16 vCPUs (AMD EPYC).", "Our DFT code, r²SCAN DFPT Γ-point phonons, permittivity and Born charges with their ground state (30 atoms, 36 k-points, further k-points of its own for the field's response): 2.3 min on 16 vCPUs (AMD EPYC).", "pydefect, finite-size charge corrections, 9 runs: 2 to 3 s each on 4 vCPUs (AMD EPYC), summing to 20 s.", "Its runs, timed or not, include those on the perfect crystal, and the semilocal search for the defect's structures."]}}